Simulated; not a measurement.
{"formula": "Cs2Cu3NiF10", "space_group": "P-1", "property": "relaxed structure and formation energy", "method": {"name": "r²SCAN+U (U = 3 eV on Cu and 2.4 eV on Ni)", "program": "dft", "known_error": "On oxides, oxysalts and halides of mono- and divalent Cu in our tests, each left out of the fit of its elements' energies, it missed measured formation enthalpies by 0.02 eV per atom on average. Its competing phases and elements may have used any of our builds. Put on one zero, their energies agreed within 0.13 meV per atom in nine of ten, but about one magnetic run in fifty ended in another state."}, "notes": ["A learned potential took the relaxation's first steps, and DFT finished it. No distortion of lower symmetry was looked for, except any that an order of spins or orbitals brings, so the crystal may be unstable against one.", "The hull is built from a list of measured and predicted phases of these elements, in the same method. Most of those were relaxed by a learned potential and then loosely by DFT, which in a few left the potential's cell as it was.", "The energies of the metals with a U, and of O₂, F₂ and Cl₂, each have a shift that is fitted to measured formation enthalpies.", "In our tests on fluorides of Cr and Co, the method favoured the metal's higher valence by about 0.2 eV per metal atom, which bears on the energy above the hull.", "A label such as Cu1 counts that element's sites, in the structure's order.", "The formation energy is relative to bcc Cs, Cu's fitted energy, Ni's fitted energy and F₂'s fitted energy.", "Our list of phases has no other structure of this formula, so none was compared.", "In our tests on five chlorides and bromides, the gap in r²SCAN with a U was up to 1.5 eV too narrow. We have tested no fluoride, whose gap may be several eV too narrow.", "r²SCAN+U can choose the wrong magnetic order, or give one to a crystal that really has none.", "Where Cu is beyond divalent, the gap and the moments can be false: r²SCAN with a U gave both to LaCuO₃, whose films are paramagnetic metals (Wang et al., arXiv:2504.07369, 2025)."], "caution": "Some of these results are doubtful; see the notes after them.", "structure": {"cell": {"a": 6.466, "b": 6.81, "c": 7.14, "alpha": 98.48, "beta": 116.5, "gamma": 110.67}, "sites": [["Cs", "2i", 0.2268, 0.3688, 0.6297], ["Cu", "1a", 0, 0, 0], ["Cu", "1c", 0, 0.5, 0], ["Cu", "1d", 0.5, 0, 0], ["Ni", "1f", 0.5, 0, 0.5], ["F", "2i", 0.1311, 0.7261, 0.9044], ["F", "2i", 0.1926, 0.035, 0.3045], ["F", "2i", 0.2831, 0.6658, 0.3044], ["F", "2i", 0.3165, 0.1886, 0.0176], ["F", "2i", 0.3521, 0.9464, 0.6914]], "relaxed_in": "r²SCAN+U (U = 3 eV on Cu and 2.4 eV on Ni)", "before_relaxation": {"source": "a calculated one from the Alexandria database", "space_group": "P-1", "cell": {"a": 6.671, "b": 6.941, "c": 7.207, "alpha": 98.9, "beta": 117.11, "gamma": 110.65}, "sites": [["Cs", "2i", 0.2293, 0.3705, 0.6272], ["Cu", "1a", 0, 0, 0], ["Cu", "1c", 0, 0.5, 0], ["Cu", "1d", 0.5, 0, 0], ["Ni", "1f", 0.5, 0, 0.5], ["F", "2i", 0.14, 0.7077, 0.8953], ["F", "2i", 0.1865, 0.0261, 0.3026], ["F", "2i", 0.2984, 0.6646, 0.3082], ["F", "2i", 0.3156, 0.1737, 0.0182], ["F", "2i", 0.3476, 0.9434, 0.6863]]}}, "values": {"formation_energy_eV_per_atom": -2.277, "energy_above_hull_meV_per_atom": 0, "band_gap_eV": 2.71, "gap_is_direct": true, "least_direct_gap_eV": 2.71, "density_g_per_cm3": 4.78, "volume_Å3_per_atom": 15.32, "magnetic_order": "ferrimagnetic", "kind_of_order_is_decided_in_this_method": true, "net_moment_μB_per_formula_unit": 1.0, "dimensions_of_bonding": 3, "is_polar": false, "nearest_neighbours_Å": {"Cu–F": 1.86, "Ni–F": 1.98, "Cs–F": 2.87}, "neighbours": {"Cs": "11 F at 2.87 to 3.47 Å [1 more F at 3.64 Å]", "Cu1": "6 F (2 at 1.89, 2 at 1.93 and 2 at 2.43 Å) [CuF₆ octahedron, uneven bonds, angles 78 to 102°]", "Cu2": "4 F (2 at 1.86 and 2 at 1.90 Å) [CuF₄ square]", "Cu3": "6 F (2 at 1.88, 2 at 2.06 and 2 at 2.16 Å) [CuF₆ octahedron, uneven bonds, angles 82 to 98°]", "Ni": "6 F (2 at 1.98, 2 at 2.00 and 2 at 2.04 Å) [NiF₆ octahedron, angles 87 to 93°]", "F1": "3 Cu (1 at 1.86, 1 at 2.16 and 1 at 2.43 Å, the nearest two 140° apart) and 2 Cs at 3.26 and 3.30 Å", "F2": "1 Cu at 1.89 Å, 1 Ni at 1.98 Å (Cu–F–Ni 137°) and 2 Cs at 2.87 and 3.37 Å", "F3": "1 Cu at 1.90 Å, 1 Ni at 2.04 Å (Cu–F–Ni 134°) and 3 Cs (1 at 3.09, 1 at 3.35 and 1 at 3.47 Å)", "F4": "2 Cu at 1.93 and 2.06 Å (108° apart) and 2 Cs at 3.00 and 3.10 Å", "F5": "1 Cu at 1.88 Å, 1 Ni at 2.00 Å (Cu–F–Ni 134°) and 2 Cs at 3.02 and 3.29 Å"}, "shortest_distances_of_other_pairs_Å": {"Cu–Cu": 3.23, "Cu–Ni": 3.57, "Cs–Cu": 3.69, "Cs–Ni": 3.77, "Cs–Cs": 3.88}, "lowest_mixture_of_other_formulas": [{"formula": "CsCu2F5", "space_group": "P2_1/c", "share_of_atoms": 0.75, "formation_energy_eV_per_atom": -2.2}, {"formula": "CsNiF3", "space_group": "R-3m", "share_of_atoms": 0.156, "formation_energy_eV_per_atom": -2.626, "structure_is_from": "the Materials Project"}, {"formula": "NiF2", "space_group": "P4_2/mnm", "share_of_atoms": 0.094, "formation_energy_eV_per_atom": -2.309, "structure_is_from": "the Materials Project"}], "energy_above_that_mixture_meV_per_atom": 0}, "notes_on_the_results": {"notes": ["Through their 6 F, Cu1 and Cu3 each share edges with 2 Cu, and corners with 2 Cu (Cu–F–Cu 104 to 140°) and 2 Ni. Through its 4 F, Cu2 shares corners with 4 Cu (Cu–F–Cu 104 to 140°) and 2 Ni. Through its 6 F, Ni shares corners with 6 Cu. That count leaves out Cs.", "Occupations of the d shells' natural orbitals, out of 1 for each spin, with U = 3 eV on Cu and 2.4 eV on Ni: Cu1, majority 1.00 × 2, 0.99 × 3 and minority 1.00 × 2, 0.99 × 2, 0.23; Cu2, majority 1.00 × 2, 0.99 × 2, 0.98 and minority 1.00 × 2, 0.99, 0.97, 0.27; Cu3, majority 1.00 × 2, 0.99 × 3 and minority 1.00 × 3, 0.99, 0.20; Ni, majority 1.00 × 3, 0.99 × 2 and minority 1.00 × 3, 0.11, 0.10.", "The electrons with a U may settle in several states, and this is the lowest that a search found in this cell.", "The band gap is direct, at Γ. Both edges of the gap belong to the minority spin. The valence bands are as high at the zone-boundary point k = (0, 0.5, 0), to within 0.01 eV. Here k is in the reciprocal axes of the conventional cell."]}, "run_times": {"relaxation_and_ground_state": ["The learned potential PET-OMat, first guess at the structure, which DFT may not use (16 atoms): 9 s on 4 vCPUs (Intel Xeon).", "r²SCAN+U single point, 40 runs (spin-polarised): from 5 s (16 atoms, 48 k-points, light settings) to 57 s (32 atoms, 24 k-points, light settings) on 16 vCPUs, summing to 10 min.", "r²SCAN+U single point, 3 runs (16 atoms, light settings): from 13 s (3×3×3 k-mesh, spin-polarised) to 27 s (48 k-points) on 4 vCPUs, summing to 61 s.", "r²SCAN+U search for the lowest filling of the orbitals, 2 runs (16 atoms, 12 k-points, spin-polarised, light settings): 14 to 58 s each on 4 vCPUs.", "r²SCAN+U relaxation, 3 runs (spin-polarised): from 14 s (16 atoms, 48 k-points, 5 steps) to 61 s (32 atoms, 24 k-points, 6 steps) on 16 vCPUs, summing to 93 s.", "r²SCAN+U single point with band energies, 2 runs (16 atoms, 180 k-points, spin-polarised): 37 s (bands at 15 k-points) and 87 s (bands at 160 k-points) on 16 vCPUs (AMD EPYC).", "Together these used 3.9 vCPU-hours."]}}